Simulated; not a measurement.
{"formula": "Fe2SeS", "space_group": "P4mm", "property": "effective masses", "method": {"name": "r²SCAN+rVV10 without spin–orbit coupling or phonons, as the bare bands' conductivity masses, averaged over each edge's carriers at 300 K", "program": "The DFT code and BoltzTraP2 26.3.1", "known_error": "We have no test on magnets, whose masses depend strongly on the functional."}, "notes": ["A carrier's mass is the harmonic mean over directions.", "The distance to the next band is the least at one k-point, among the states within 0.1 eV of the edge.", "The masses are averaged over magnetic domains.", "The moments are held in their order, which a real crystal may have lost at 300 K. Another order, even of nearly the same energy, can halve or double a heavy mass.", "Values are capped at 50 mₑ. A heavier mass is only rough, and the interpolation's noise can make it far too light.", "The remaining notes are on the crystal's structure and ground state.", "In square sheets of Fe in tetrahedra, r²SCAN gives moments that are too large, and often a gap. Real crystals with such sheets are mostly metals, with smaller moments or, as in FeSe and LiFeAs, no magnetic order.", "r²SCAN+rVV10 can choose the wrong magnetic order, or give one to a crystal that really has none."], "caution": "Some of these results are doubtful; see the notes after them.", "values": {"electron_mass_mₑ": 1.9, "electron_masses_by_direction_mₑ": {"in the ab plane": 1.7, "along c": 2.2}, "electron_density_of_states_mass_mₑ": 3.4, "effective_density_of_conduction_states_at_300_K_per_cm3": 1.6e+20, "distance_to_the_next_conduction_band_of_its_spin_eV": 0.16, "hole_mass_mₑ": 2.1, "hole_masses_by_direction_mₑ": {"in the ab plane": 1.4, "along c": "over 50"}, "hole_density_of_states_mass_mₑ": 4.6, "effective_density_of_valence_states_at_300_K_per_cm3": 2.5e+20, "distance_to_the_next_valence_band_of_its_spin_eV": 0.64}, "structure": {"cell": {"a": 3.865, "c": 5.261}, "sites": [["Fe", "2c", 0.5, 0, 0], ["Se", "1a", 0, 0, 0.277], ["S", "1b", 0.5, 0.5, 0.7657]], "relaxed_in": "r²SCAN+rVV10", "starting_structure": "a calculated one from the Alexandria database"}, "ground_state": {"method": "r²SCAN+rVV10", "program": "dft", "energy_above_hull_meV_per_atom": 0, "magnetic_order": "antiferromagnetic"}, "notes_on_the_results": {"notes": ["Holes: 1.44 mₑ in the ab plane and 63 along c, with a harmonic mean of 2.14. Their density-of-states mass, with all bands and valleys, is 4.60 mₑ. At the edge's own wavevector, the next band of its spin lies 0.95 eV lower. Among the states within 0.1 eV of the edge, that vertical distance falls to about 0.64 eV.", "The gap of these bands, 0.60 eV, is well under HSE06's, 1.71, but HSE06 can overstate the gaps of such compounds, so either may be the nearer.", "The real crystal may be a metal, without these band edges.", "The magnetic cell is twice as large as the crystal's primitive cell. That folds the bands, so the next band can be the same one, brought from another wavevector.", "The remaining notes are on the crystal's structure and ground state.", "The crystal's relaxation moved far from the starting structure.", "The crystal's relaxation began in space group Pm with 4 atoms in the primitive cell, and ended within 0.03 Å of the higher symmetry of space group P4mm.", "In its magnetic order, a distortion strains the crystal by up to 2.3%, which is averaged out in the structure that is given."]}, "run_times": {"this_property": ["r²SCAN+rVV10 single point with band energies, 6 runs (8 atoms, 256 k-points, spin-polarised): from 17 s (bands at 1 k-point) to 42 s (bands at 320 k-points) on 16 vCPUs (AMD EPYC), summing to 3.3 min.", "BoltzTraP2, band interpolation and Boltzmann transport (8 atoms, 8 bands, 725 irreducible k-points): 16 s on 4 vCPUs (Intel Xeon).", "Together these used 54 vCPU-minutes."]}}